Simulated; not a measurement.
{"series": "A molecule breaks one of its bonds on a bare surface (the surface: bare α-Al₂O₃(1-102))", "what_changes": "the etchant", "about": "These values are gathered from the members' own records, and the series may have further members that aren't given here. A pair of members is compared in the methods that have both. The methods disagree on it if two put it in opposite orders, each by more than any stated margin, and it's otherwise too close to tell if one is within that margin. Signs are counted likewise. A percentage is null where the mean size is within the margin. Agreement between methods doesn't show that they're right.", "quantities": [{"quantity": "the barrier from the lowest earlier minimum on the surface to the saddle, in eV"}, {"quantity": "the largest rise on the whole way from the reactants to the products, any desorption included, in eV"}, {"quantity": "the saddle's energy from the gas, in eV"}, {"quantity": "the adsorption energy, in eV", "methods_and_checks": ["Plane-wave PAW DFT on slabs in VASP 6.6.1, with no zero-point terms. A learned potential proposed the structures, r²SCAN+rVV10 converged them, and any other method is a single point on those. This sort of step hasn't been checked against measurements. Where 17 saddles from the same search were set against experiments, mostly for small molecules on silicon and metals, r²SCAN+rVV10's energy from the gas was off by 0.38 eV on average (70% of their mean size), and too low in 16. These checks, and any counts of repeated searches, are from calculations in our DFT code, another code. The quickest 26 of 28 steps that were searched afresh in both codes had the same sort of outcome, though in one a search found only a part of the path. Their r²SCAN+rVV10 barriers and other energies differed by a mean 0.018 eV (under 2%), and by at most 0.05 eV but for two reaction energies (0.13 and 0.28 eV), whose searches probably found different products. The other 2 weren't compared. RPBE has no dispersion term, so can put a state that dispersion binds, as it does a large adsorbed molecule, far too high. The methods' agreement is therefore also counted without it."], "members": [{"member": "Br₂", "note": "Its own record lists a doubt.", "r²SCAN+rVV10": -0.95, "HSE06-D3(BJ)": -0.96, "rev-vdW-DF2": -0.95, "RPBE": -0.31}, {"member": "CCl₄", "note": "Its own record lists a doubt.", "r²SCAN+rVV10": -0.77, "HSE06-D3(BJ)": -0.83, "rev-vdW-DF2": -0.67, "RPBE": 0.28}, {"member": "CF₃I", "r²SCAN+rVV10": -0.76, "HSE06-D3(BJ)": -0.79, "rev-vdW-DF2": -0.63, "RPBE": 0.2}, {"member": "CF₄", "note": "Its own record lists a doubt. ", "r²SCAN+rVV10": -0.46, "HSE06-D3(BJ)": -0.31, "rev-vdW-DF2": -0.3, "RPBE": 0.28}, {"member": "CHF₃", "r²SCAN+rVV10": -0.83, "HSE06-D3(BJ)": -0.65, "rev-vdW-DF2": -0.62, "RPBE": 0.12}, {"member": "CH₂F₂", "r²SCAN+rVV10": -0.99, "HSE06-D3(BJ)": -0.79, "rev-vdW-DF2": -0.78, "RPBE": -0.01}, {"member": "CH₃Cl", "r²SCAN+rVV10": -0.81, "HSE06-D3(BJ)": -0.82, "rev-vdW-DF2": -0.71, "RPBE": -0.02}, {"member": "CH₃F", "r²SCAN+rVV10": -0.93, "HSE06-D3(BJ)": -0.81, "rev-vdW-DF2": -0.77, "RPBE": -0.17}, {"member": "COF₂", "r²SCAN+rVV10": -0.53, "HSE06-D3(BJ)": -0.4, "rev-vdW-DF2": -0.39, "RPBE": 0.17}, {"member": "Cl₂", "note": "Its own record lists a doubt.", "r²SCAN+rVV10": -0.79, "HSE06-D3(BJ)": -0.69, "rev-vdW-DF2": -0.77, "RPBE": -0.18}, {"member": "NF₃", "note": "Its own record lists a doubt.", "r²SCAN+rVV10": -0.64, "HSE06-D3(BJ)": -0.53, "rev-vdW-DF2": -0.47, "RPBE": 0.11}], "agreement": {"margin": 0.03, "all methods but RPBE": {"on_each_member's_sign": {"agree": 11, "disagree": 0}, "on_each_pair's_order": {"agree": 34, "disagree": 8, "too_close_to_tell": 13}}, "all methods": {"on_each_member's_sign": {"agree": 3, "disagree": 6, "too_close_to_tell": 2}, "on_each_pair's_order": {"agree": 28, "disagree": 14, "too_close_to_tell": 13}}, "HSE06-D3(BJ) against r²SCAN+rVV10": {"on_each_member's_sign": {"agree": 11, "disagree": 0}, "on_each_pair's_order": {"agree": 36, "disagree": 5, "too_close_to_tell": 14}, "mean_difference": 0.08, "mean_absolute_difference_as_percent_of_the_mean_size": 13.0, "mean_absolute_difference_in_changes_between_members_as_percent_of_their_mean_size": 54.3}, "rev-vdW-DF2 against r²SCAN+rVV10": {"on_each_member's_sign": {"agree": 11, "disagree": 0}, "on_each_pair's_order": {"agree": 42, "disagree": 3, "too_close_to_tell": 10}, "mean_difference": 0.127, "mean_absolute_difference_as_percent_of_the_mean_size": 16.5, "mean_absolute_difference_in_changes_between_members_as_percent_of_their_mean_size": 40.3}, "RPBE against r²SCAN+rVV10": {"on_each_member's_sign": {"agree": 3, "disagree": 6, "too_close_to_tell": 2}, "on_each_pair's_order": {"agree": 37, "disagree": 7, "too_close_to_tell": 11}, "mean_difference": 0.812, "mean_absolute_difference_as_percent_of_the_mean_size": 105.6, "mean_absolute_difference_in_changes_between_members_as_percent_of_their_mean_size": 89.2}}}, {"quantity": "the reaction energy, in eV", "methods_and_checks": ["Plane-wave PAW DFT on slabs in VASP 6.6.1, with no zero-point terms. A learned potential proposed the structures, r²SCAN+rVV10 converged them, and any other method is a single point on those. This sort of step hasn't been checked against measurements. Where 17 saddles from the same search were set against experiments, mostly for small molecules on silicon and metals, r²SCAN+rVV10's energy from the gas was off by 0.38 eV on average (70% of their mean size), and too low in 16. These checks, and any counts of repeated searches, are from calculations in our DFT code, another code. The quickest 26 of 28 steps that were searched afresh in both codes had the same sort of outcome, though in one a search found only a part of the path. Their r²SCAN+rVV10 barriers and other energies differed by a mean 0.018 eV (under 2%), and by at most 0.05 eV but for two reaction energies (0.13 and 0.28 eV), whose searches probably found different products. The other 2 weren't compared. RPBE has no dispersion term, so can put a state that dispersion binds, as it does a large adsorbed molecule, far too high. The methods' agreement is therefore also counted without it. A member's note names its product. In a plain one just one of the gas's bonds has parted, no halogen has taken the site of one of the surface's anions, and no two of those have bonded. A product that has reacted further can lie far lower, and so doesn't compare with plain ones."], "members": [{"member": "Br₂", "note": "Its own record lists a doubt. Its path ends as Br (on 1 Al and 1 O) + Br (on 1 Al). It's to the lowest product found, which is at another bond or site than the path. The path's own is -0.13 eV in r²SCAN+rVV10. The lowest product found is another form of Br (on 1 Al and 1 O) + Br (on 1 Al).", "r²SCAN+rVV10": -0.54, "HSE06-D3(BJ)": -0.6, "rev-vdW-DF2": -0.45, "RPBE": 0.4}, {"member": "CCl₄", "note": "Its own record lists a doubt. Its path ends as CCl₃ (near the surface, with no covalent bond to it) + Cl (on 1 Al), where the CCl₃ is held as a cation, with a Bader charge of +0.6. It's to the lowest product found, which is at another bond or site than the path. The path's own is +0.26 eV in r²SCAN+rVV10. The lowest product found with no other bond of the gas parted is CCl₃ (on 2 Al and 1 O) + Cl (on 1 Al).", "r²SCAN+rVV10": -2.29, "HSE06-D3(BJ)": -2.35, "rev-vdW-DF2": -2.07, "RPBE": -0.88}, {"member": "CF₃I", "note": "Its path ends as CF₃ (on 1 Al and 1 O) + I (on 2 Al).", "r²SCAN+rVV10": -2.03, "HSE06-D3(BJ)": -2.09, "rev-vdW-DF2": -1.75, "RPBE": -0.74}, {"member": "CF₄", "note": "Its own record lists a doubt. Its path ends as CF₃ (on 1 Al and 1 O) + F (on 1 Al). It's to the lowest product found, which is at another bond or site than the path. The path's own is -1.74 eV in r²SCAN+rVV10. The lowest product found with no other bond of the gas parted is CF₃ (on 2 Al and 1 O) + F (on 1 Al).", "r²SCAN+rVV10": -2.03, "HSE06-D3(BJ)": -1.73, "rev-vdW-DF2": -1.83, "RPBE": -1.01}, {"member": "CHF₃", "note": "Its path ends as CHF₂ (on 1 Al and 1 O) + F (on 1 Al). It's to the lowest product found, which is at another bond or site than the path. The path's own is -1.90 eV in r²SCAN+rVV10. The lowest product found with no other bond of the gas parted is CHF₂ (on 2 Al and 1 O) + F (on 1 Al).", "r²SCAN+rVV10": -2.33, "HSE06-D3(BJ)": -2.05, "rev-vdW-DF2": -2.09, "RPBE": -1.24}, {"member": "CH₂F₂", "note": "Its path ends as CH₂F (on 1 Al and 1 O) + F (on 1 Al). It's to the lowest product found, which is at another bond or site than the path. The lowest product found with no other bond of the gas parted is another form of CH₂F (on 1 Al and 1 O) + F (on 1 Al).", "r²SCAN+rVV10": -2.29, "HSE06-D3(BJ)": -2.05, "rev-vdW-DF2": -2.08, "RPBE": -1.3}, {"member": "CH₃Cl", "note": "Its path ends as CH₃ (on 1 O) + Cl (on 1 Al). It's to the lowest product found, which is at another bond or site than the path. The path's own is -1.20 eV in r²SCAN+rVV10. The lowest product found with no other bond of the gas parted is another form of CH₃ (on 1 O) + Cl (on 1 Al).", "r²SCAN+rVV10": -1.35, "HSE06-D3(BJ)": -1.36, "rev-vdW-DF2": -1.2, "RPBE": -0.39}, {"member": "CH₃F", "note": "Its path ends as CH₃ (on 1 O) + F (on 1 Al). It's to the lowest product found, which is at another bond or site than the path. The path's own is -1.69 eV in r²SCAN+rVV10. The lowest product found with no other bond of the gas parted is another form of CH₃ (on 1 O) + F (on 1 Al).", "r²SCAN+rVV10": -1.89, "HSE06-D3(BJ)": -1.78, "rev-vdW-DF2": -1.71, "RPBE": -1.04}, {"member": "COF₂", "note": "Its path ends as COF (on 1 Al and 1 O) + F (on 1 Al).", "r²SCAN+rVV10": -2.72, "HSE06-D3(BJ)": -2.52, "rev-vdW-DF2": -2.48, "RPBE": -1.66}, {"member": "ClF₃", "note": "Its own record lists a doubt. The value isn't for a plain product, since two of the gas's bonds have parted or stretched by over a fifth. A separate search gave no usable product with just one of the gas's bonds parted. Its path ends as ClF (near the surface, with no covalent bond to it) + 2 F (each on 1 Al). It's to the lowest product found, which has other fragments than the path's end. The path's own is -2.80 eV in r²SCAN+rVV10. The lowest product found with the following fragments is ClF₂ (on 1 Al and 1 O) + F (on 1 Al).", "r²SCAN+rVV10": -3.4, "HSE06-D3(BJ)": -3.22, "rev-vdW-DF2": -3.12, "RPBE": -2.31}, {"member": "Cl₂", "note": "Its own record lists a doubt. Its path ends as Cl (on 1 Al) + Cl (on 1 O). It's to the lowest product found, which is at another bond or site than the path. The path's own is -0.58 eV in r²SCAN+rVV10. The lowest product found is another form of Cl (on 1 Al) + Cl (on 1 O).", "r²SCAN+rVV10": -0.88, "HSE06-D3(BJ)": -0.85, "rev-vdW-DF2": -0.76, "RPBE": -0.03}, {"member": "F₂", "note": "The product that was found isn't a plain one, since the surface's O141 and O146 have bonded. Its reaction energy is -4.36 eV in r²SCAN+rVV10."}, {"member": "NF₃", "note": "Its own record lists a doubt. Its path ends as 2 F (each on 1 Al) + F (on 3 Al) + N (on 1 O), which forms NO, with the surface's Al117–O147, Al132–O147 and Al136–O147 parted, where the NO is held as a cation, with a Bader charge of +0.6, where F154 has taken O147's site. That has reacted further, for -5.49 eV in r²SCAN+rVV10, and the value is to the lowest product found that hasn't. The lowest product also has Al111–O141 and Al131–O141 parted, which its energy includes. The lowest product found with no other bond of the gas parted, no halogen in an anion's site and no new bond between anions is F (on 1 Al) + NF₂ (on 1 Al and 1 O).", "HSE06-D3(BJ)": -1.7, "rev-vdW-DF2": -1.73, "RPBE": -1.18}, {"member": "PF₃", "note": "Its own record lists a doubt. Its path starts from an adduct with the surface, whose forming wasn't followed. Its path ends as F (on 1 Al) + PF₂ (on 2 Al and 1 O).", "r²SCAN+rVV10": -2.17, "HSE06-D3(BJ)": -2.05, "rev-vdW-DF2": -1.95, "RPBE": -0.99}, {"member": "SF₄", "note": "Its path ends as F (on 1 Al) + SF₃ (on 1 O).", "r²SCAN+rVV10": -1.89, "HSE06-D3(BJ)": -1.7, "rev-vdW-DF2": -1.73, "RPBE": -0.81}]}]}